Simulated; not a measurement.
{"formula": "Ni2BiS", "space_group": "Pmma", "property": "orbital make-up of the electronic states", "method": {"name": "r²SCAN+rVV10, with Löwdin's projections of the states", "program": "our DFT code", "known_error": "In our tests on 61 crystals, our DFT code and VASP agreed within 0.05 eV on a centre and 1 point on a share nine times in ten, but another choice of orbitals often changes a share by 10 to 60% of itself, and typically moves a centre by 0.1 eV, or by 0.3 for an early metal's d and 0.7 for a metal's p."}, "notes": ["Our DFT code projects the states on free atoms' orbitals, made orthogonal by Löwdin's method, and our own script averages over energy, so counts and shares are approximate.", "A shell's centre is the mean energy of the middle 80% of its filled states, over all its element's atoms, and its marks are the means around their 10% and 90% points. Its count includes its share of the bonds, so a formally empty shell has one too.", "Energies are from the Fermi level, and states are counted down to −12 eV, or −17 for Bi 6s, Bi 6p and S 3p. A shell may have gaps between its marks, so its centre is a mean and needn't be a level. Weight in a distant band can pull a mark far out, and the centre too.", "Densities of states are of both spins, and are converged to about 5%, except beside narrow peaks and in dips. Those at the Fermi level are averaged over about 0.1 eV, so beside a steep edge they take in its tail.", "The rest of the states lies in shells that aren't named, such as most elements' outer s, or in no orbital, as between the atoms. Most metals' empty p shells aren't projected on, so their neighbours' counts and shares take in part of that weight.", "These states are calculated without spin–orbit coupling, which would split Bi 6p."], "structure": {"cell": {"a": 5.399, "b": 3.942, "c": 6.594}, "sites": [["Ni", "2a", 0, 0, 0], ["Ni", "2f", 0.25, 0.5, 0.1301], ["Bi", "2f", 0.25, 0.5, 0.7432], ["S", "2e", 0.25, 0, 0.2691]], "relaxed_in": "r²SCAN+rVV10", "starting_structure": "a calculated one from the Alexandria database"}, "values": {"filled_shells": {"Ni 3d": {"electrons_per_atom": 8.9, "centre_eV": -2.21, "lower_mark_eV": -4.3, "upper_mark_eV": -0.9}, "Bi 6s": {"electrons_per_atom": 1.9, "centre_eV": -11.35, "lower_mark_eV": -12.1, "upper_mark_eV": -5.7}, "Bi 6p": {"electrons_per_atom": 3.1, "centre_eV": -3.61, "lower_mark_eV": -6.8, "upper_mark_eV": -0.8}, "S 3p": {"electrons_per_atom": 4.6, "centre_eV": -5.2, "lower_mark_eV": -6.9, "upper_mark_eV": -1.6}}, "states_at_the_fermi_level_per_eV_per_atom": 0.54, "mean_states_per_eV_per_atom_in_ranges_from_the_fermi_level": {"−1.5 to 0 eV": 0.93, "−0.3 to 0 eV": 0.54, "0 to 0.3 eV": 0.52, "0 to 1.5 eV": 0.5}, "shares_at_the_fermi_level_percent": {"Ni 3d": 51, "Bi 6p": 28, "S 3p": 13, "Bi 6s": 1, "the rest": 8}, "states_at_the_fermi_level_per_eV_per_atom_of_its_element": {"Ni 3d": 0.54, "Bi 6s": 0.014, "Bi 6p": 0.61, "S 3p": 0.27}}, "ground_state": {"method": "r²SCAN+rVV10", "program": "our DFT code", "energy_above_hull_meV_per_atom": 48, "magnetic_order": "none"}, "notes_on_the_results": {"notes": ["Within 1.5 eV of the Fermi level the density of states, per eV and atom and averaged over about 0.1 eV, is highest (2.21) at the lower end of that range. Within 1.5 eV of the Fermi level it is lowest (0.36) at +0.80 eV."]}, "run_times": {"this_property": ["Our DFT code, r²SCAN+rVV10 single point with density of states (8 atoms, 378 k-points, 2,040-point k-mesh for the density of states): 28 s on 16 vCPUs (AMD EPYC)."]}}